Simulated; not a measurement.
{"formula": "Y2CuZn3Ga4", "space_group": "P-4m2", "property": "relaxed structure and formation energy", "method": {"name": "r²SCAN", "program": "dft", "known_error": "On alloys and other crystals with few anions or none in our tests, it missed measured formation enthalpies by 0.05 eV per atom and volumes by 1.5% on average. Its competing phases and elements may have used any of our builds. Put on one zero, their energies agreed within 0.13 meV per atom in nine of ten, but about one magnetic run in fifty ended in another state."}, "notes": ["A learned potential took the relaxation's first steps, and DFT finished it. No distortion of lower symmetry was looked for, except any that an order of spins or orbitals brings, so the crystal may be unstable against one.", "The hull is built from a list of measured and predicted phases of these elements, in the same method. Most of those were relaxed by a learned potential and then loosely by DFT, which in a few left the potential's cell as it was.", "In our tests the cohesive energies of 22 transition metals missed by 0.4 eV per atom on average, and a compound carries its elements' errors in proportion.", "The states at the Fermi level are averaged over about 0.1 eV.", "A label such as Zn1 counts that element's sites, in the structure's order.", "The formation energy is relative to hcp Y (ferromagnetic in r²SCAN, unlike the real metal; the moments lower that metal by about 40 meV per Y atom), fcc Cu, hcp Zn and α-Ga.", "Our list of phases has no other structure of this formula, so none was compared."], "values": {"formation_energy_eV_per_atom": -0.491, "energy_above_hull_meV_per_atom": 31, "cohesive_energy_eV_per_atom": 3.28, "band_gap_eV": 0.0, "states_at_fermi_level_per_eV_per_atom": 0.32, "unenhanced_sommerfeld_coefficient_mJ_per_K2_per_mol_of_atoms": 0.75, "density_g_per_cm3": 6.74, "volume_Å3_per_atom": 17.65, "magnetic_order": "none", "dimensions_of_bonding": 3, "is_polar": false, "nearest_neighbours_Å": {"Zn–Ga": 2.4, "Cu–Ga": 2.47, "Y–Ga": 3.13}, "neighbours": {"Y": "8 Ga (4 at 3.13 and 4 at 3.39 Å), 6 Zn (4 at 3.14 and 2 at 3.28 Å) and 2 Cu at 3.28 Å", "Cu": "4 Ga at 2.47 Å, 4 Zn at 2.89 Å and 4 Y at 3.28 Å [distorted cuboctahedron]", "Zn1": "4 Ga at 2.47 Å, 4 Cu at 2.89 Å and 4 Y at 3.28 Å [distorted cuboctahedron]", "Zn2": "5 Ga (1 at 2.40 and 4 at 2.53 Å) and 4 Y at 3.14 Å", "Ga1 and Ga2": "4 Zn at 2.53 Å, 4 Ga at 2.89 Å and 4 Y at 3.39 Å [distorted cuboctahedron]", "Ga3": "3 Zn (1 at 2.40 and 2 at 2.47 Å), 2 Cu at 2.47 Å and 4 Y at 3.13 Å"}, "lowest_mixture_of_other_formulas": [{"formula": "YZn2Ga2", "space_group": "I4/mmm", "share_of_atoms": 0.469, "formation_energy_eV_per_atom": -0.524, "structure_is_by_analogy": true}, {"formula": "Y2Cu3Ga5", "space_group": "Ibam", "share_of_atoms": 0.25, "formation_energy_eV_per_atom": -0.536, "structure_is_from": "Alexandria"}, {"formula": "YCu2Zn9", "space_group": "I4_1/amd", "share_of_atoms": 0.15, "formation_energy_eV_per_atom": -0.27, "structure_is_from": "Alexandria"}, {"formula": "YGa2", "space_group": "P6/mmm", "share_of_atoms": 0.131, "formation_energy_eV_per_atom": -0.773, "structure_is_from": "the Materials Project"}], "energy_above_that_mixture_meV_per_atom": 31}, "structure": {"cell": {"a": 4.093, "c": 10.535}, "sites": [["Y", "2g", 0, 0.5, 0.2433], ["Cu", "1a", 0, 0, 0], ["Zn", "1b", 0.5, 0.5, 0], ["Zn", "2g", 0, 0.5, 0.642], ["Ga", "1c", 0.5, 0.5, 0.5], ["Ga", "1d", 0, 0, 0.5], ["Ga", "2g", 0, 0.5, 0.8695]], "relaxed_in": "r²SCAN", "before_relaxation": {"source": "a calculated one from the Alexandria database", "space_group": "P-4m2", "cell": {"a": 4.173, "c": 10.487}, "sites": [["Y", "2g", 0, 0.5, 0.2452], ["Cu", "1a", 0, 0, 0], ["Zn", "1b", 0.5, 0.5, 0], ["Zn", "2g", 0, 0.5, 0.6411], ["Ga", "1c", 0.5, 0.5, 0.5], ["Ga", "1d", 0, 0, 0.5], ["Ga", "2g", 0, 0.5, 0.8712]]}}, "notes_on_the_results": {"notes": ["No lower state came from starting with parallel spins."]}, "run_times": {"relaxation_and_ground_state": ["The learned potential PET-MAD, first guess at the structure, which DFT may not use (10 atoms): 15 s on 4 vCPUs (Intel Xeon).", "r²SCAN single point, 5 runs (10 atoms): from 15 s (196 k-points, light settings) to 31 s (196 k-points, spin-polarised, light settings) on 4 vCPUs (AMD EPYC), summing to 1.9 min.", "r²SCAN relaxation (10 atoms, 256 k-points, 6 steps): 12 s on 16 vCPUs (AMD EPYC).", "r²SCAN single point with band energies (10 atoms, 256 k-points, bands at 126 k-points): 11 s on 16 vCPUs (AMD EPYC).", "Together these used 15 vCPU-minutes."]}}